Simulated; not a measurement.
{"formula": "La3PdPt2", "space_group": "R-3c", "property": "plasma frequency and Fermi velocity", "method": {"name": "r²SCAN", "program": "The DFT code and BoltzTraP2 26.3.1", "known_error": "In our tests on 28 metals, its plasma frequencies missed the measured ones by 13% in the median and were mostly too high, most of all in the magnets Fe and FeSn, at 1.7 and 2.6 times the measured."}, "notes": ["BoltzTraP2 interpolated the bands from 1469 irreducible k-points. The sums over the Fermi surface are at 300 K, without spin–orbit coupling. The plasma frequency is Drude's, unscreened. All electrons are taken to have one mean free path λ, which isn't calculated. Correlations that make electrons heavier are left out."], "values": {"plasma_frequency_eV": 3.8, "rms_fermi_velocity_1e5_m_per_s": 4.98, "resistivity_times_mean_free_path_1e-16_ohm_m2": 18.0, "lowest_plasma_frequency_eV": 3.26, "highest_plasma_frequency_eV": 4.69, "resistivity_times_mean_free_path_along_best_axis_1e-16_ohm_m2": 12.2, "resistivity_times_mean_free_path_along_worst_axis_1e-16_ohm_m2": 23.5}, "structure": {"cell": {"a": 8.006, "c": 17.346}, "sites": [["La", "18e", 0.3275, 0, 0.25], ["Pd", "6b", 0, 0, 0], ["Pt", "12c", 0, 0, 0.1644]], "relaxed_in": "r²SCAN", "starting_structure": "a calculated one from the Alexandria database"}, "ground_state": {"method": "r²SCAN", "program": "dft", "energy_above_hull_meV_per_atom": 58, "magnetic_order": "none"}, "notes_on_the_results": {"notes": ["The plasma frequency is 3.26 eV in the ab plane and 4.69 along c, with a root mean square of 3.80. On their own k-mesh, these sums have 0.60 states per eV and atom at the Fermi level.", "The resistivity times λ is 23.5 × 10⁻¹⁶ Ω m² in the ab plane and 12.2 along c, with a harmonic mean of 18.0."]}, "run_times": {"this_property": ["r²SCAN single point with band energies, 10 runs (12 atoms, 175 k-points): from 12 s (bands at 44 k-points) to 1.9 min (bands at 320 k-points) on 16 vCPUs, summing to 7.8 min.", "BoltzTraP2, band interpolation and Boltzmann transport, 5 runs (12 atoms, 6 bands): from 3 s (44 irreducible k-points) to 13 s (1,469 irreducible k-points) on 4 vCPUs (AMD EPYC), summing to 27 s.", "Together these used 2.1 vCPU-hours."]}}